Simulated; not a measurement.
{"formula": "LaIr2", "space_group": "Fd-3m", "property": "a structure, formation energy and energy above competing phases from up to four learned potentials", "method": {"name": "a look by learned potentials, starting from the crystal as relaxed in r²SCAN", "program": "UPET 0.3.1; MACE 0.3.16; ASE 3.30", "run_in": "the learned potential PET-MAD", "as_run": ["Learned potentials relaxed the crystal again, with its symmetry kept, so the structure and all values here come from their relaxations and not from DFT's. They give no moments and no gap. This is PET-MAD's structure."], "in_general": "Up to four learned potentials, and not DFT, relax the crystal, its elements and its likeliest competing phases: PET-MAD 1.6 and PET-OMATPES, which learned r²SCAN, and PET-OMat and MACE-MPA-0, which learned PBE. The first that suits it gives the values. None has dispersion or tells magnetic orders apart. For nine in ten dense, nonmagnetic crystals, volume was within 1% of r²SCAN's, and energy above competing phases within 25 meV per atom. ASE relaxes each structure, and our own scripts compare their energies. A gas is taken as a solid, with a fixed correction to r²SCAN's gas in the potentials that learned that functional."}, "notes": ["potential | learned from | space group | volume (Å³ per atom) | formation energy (eV per atom) | height above the lowest mixture (meV per atom)", "Fixed settings of the potentials' relaxations of a crystal and its competing phases, unless a run says otherwise: BFGS moves the atoms and the cell together, in steps of up to 0.15 Å, until the forces are under 0.003 eV/Å or ten energies in a row lie within 0.04 meV per atom. It stops after 300 steps, or fewer in a cell of over 20 atoms, and has then settled only if its energy moved by under 2 meV per atom in the last fifth of those steps."], "structure": {"origin_choice": 2, "cell": {"a": 7.702}, "sites": [["La", "8a", 0.125, 0.125, 0.125], ["Ir", "16d", 0.5, 0.5, 0.5]], "relaxed_in": "r²SCAN", "starting_structure": "a measured one from the Crystallography Open Database"}, "values": {"volume_in_a_learned_potential_at_its_own_relaxed_structure_in_Å³_per_atom": 19.17, "formation_energy_in_a_learned_potential_at_its_own_relaxed_structures_in_eV_per_atom": -0.719, "energy_above_competing_phases_in_a_learned_potential_at_its_own_relaxed_structures_in_meV_per_atom": -81}, "notes_on_the_results": {"notes": ["Learned potentials relaxed the crystal again, with its symmetry kept, so the structure and all values here come from their relaxations and not from DFT's. They give no moments and no gap. This is PET-MAD's structure.", "Relaxed LaIr₂: space group Fd-3m, 6 atoms in the primitive cell, 19.17 Å³ per atom, 15.11 g/cm³", "{\"group\": \"Fd-3m\", \"origin\": 2, \"cell\": {\"a\": 7.72}, \"sites\": [[\"La\", \"8a\", 0.125, 0.125, 0.125], [\"Ir\", \"16d\", 0.5, 0.5, 0.5]]}", "Neighbours: La has 12 Ir at 3.20 Å and 4 La at 3.34 Å. Ir has 6 Ir at 2.73 Å and 6 La at 3.20 Å [icosahedron].", "PET-MAD | r²SCAN | Fd-3m | 19.17 | −0.719 | −81", "PET-OMATPES | r²SCAN | Fd-3m | 19.07 | −0.795 | −114", "PET-OMat | PBE | Fd-3m | 19.31 | −0.726 | −108", "MACE-MPA-0 | PBE | Fd-3m | 19.41 | −0.722 | −107", "Each potential's energies are on its own scale. It relaxed the elements too, and the listed phases that were likeliest to compete: 4 compounds of other formulas. In PET-MAD the energy above these competing phases is −81 meV per atom, which is the height above the mixture.", "In PET-MAD, PET-OMATPES and MACE-MPA-0, the lowest mixture is 56% La₂Ir₃ (structure by analogy, space group Cmce) and 44% LaIr₃ (from the Materials Project, space group R-3m), by atoms. In PET-OMat, it is 56% La₂Ir₃ (structure by analogy, space group Cmce) and 44% LaIr₃ (structure by analogy, space group P6_3/mmc), by atoms.", "Relaxing the crystal took 2 steps in PET-MAD, 2 steps in PET-OMATPES (from PET-MAD's result), 2 steps in PET-OMat and 3 steps in MACE-MPA-0."]}, "run_times": {"this_calculation": ["The learned potentials MACE-MPA-0, PET-MAD, PET-OMat and PET-OMATPES, relaxation in each, 9 runs: from 17 s (6 atoms) to 41 s (4 atoms) on 4 vCPUs (AMD EPYC), summing to 4.5 min."]}}